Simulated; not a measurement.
{"step": "SiI2OH* → SiI2* + OH*", "face": "tetragonal MoSi₂(112)", "about": "Part of a network of reactions for the thermal atomic layer deposition of MoSi2 on itself. The slab was cut from the crystal at rev-vdW-DF2's lattice (a = 3.215, c = 7.867 Å), and is 8.3 Å thick, with its lowest 57% of atoms held and Si outermost. In rev-vdW-DF2 it had the lowest surface energy of 19 endings of 9 low-index faces that aren't polar, each in its smallest cell, at chemical potentials midway between those of the film's equilibria with its two neighbouring solids. In rev-vdW-DF2's tests of this slab with Cl, CO and an adatom, a finer k-mesh than the energies' moved an energy of adsorption by up to 0.02 eV (1.8%), a wider cell (where the site was the same) by 0.03 eV (2.3%), and more held layers by 0.09 eV (7.4%), where the percentages are of those energies' mean size. Its outer atoms shift off their symmetric places, in patterns that lie within 0.02 eV a cell of one another. The film is taken to be this form of the crystal, though it may grow in another, or be amorphous.", "method": "Plane-wave PAW DFT in our DFT code. rev-vdW-DF2 made the structures and vibrations, from starts that learned potentials proposed, and r²SCAN+rVV10, optB88-vdW and RPBE are single points on those structures. optB88-vdW is close kin to rev-vdW-DF2, so their agreement shows little, and RPBE has no dispersion, so it binds large fragments too weakly. A star marks what is adsorbed. Each fragment is alone in its cell on a clean face, where a film that grows is crowded and rough. Energies are electronic, with no zero-point energy unless they say so. The slab is Mo24Si60, with its lowest 48 atoms held, in a cell of 1.24 nm² by 25 Å, with a dipole correction. Its k-mesh is 2×2 shifted for structures and 3×3 for energies, which are extrapolated from a Gaussian smearing of 0.2 eV. Each energy had a search for lower electronic states. rev-vdW-DF2's also tested for a magnet, and the other methods have spin only where it found one. Wavenumbers are with the slab held still, so by the reduced mass the stretch of a bond to one of its atoms is too low, by up to about half where that atom is much the lighter. Reactants and products are each at their lowest found, and apart, from runs that aren't among those timed here. Atoms count as bonded within 1.22 times the sum of their covalent radii plus 0.1 Å, and hollows of different stacking aren't told apart.", "search": "The learned potential PET-MAD began 18 scans and 40 guesses with the bonds half made, and refined the lowest, which it also tried at 24 other places. Another learned potential climbed from 32 copies of the lowest tops. DFT tried 3 of the lowest paths, and a lower one may exist. Moves between sites and conformers are taken to be faster than the step. One calculator jumped between all these structures, which is the likely cause of any warning on its trajectory's energy.", "known_errors": ["Against 15 barriers of small molecules on Ru, Rh, Ir and NiAl, derived from measurements (three are those of functionals that match molecular beams, one of them RPBE), the mean absolute error was 0.41 eV (46% of the mean size) in rev-vdW-DF2, 0.50 (55%) in r²SCAN+rVV10, 0.35 (39%) in optB88-vdW and 0.16 (18%) in RPBE. On average rev-vdW-DF2 put the 7 from the gas 0.56 eV (77%) too low, the 5 splittings on the surface 0.29 eV (31%) too low and the 3 recombinations 0.28 eV (22%) too high. In rev-vdW-DF2, 29 differences between them of over 0.2 eV (0.87 on average) were 58% off, and 86% had the right sign. So rev-vdW-DF2 missed our pass mark (0.2 eV and 25%, with differences under 50% off and 85% right in sign). RPBE met it. Trends between faces are barely tested. No measured case had a halogen, a precursor or a large ligand, or was on Mo or a silicide.", "A random 162 steps were searched again on PET-MAD alone, about three times as hard and from another seed. In rev-vdW-DF2 its top was over 0.1 eV lower (about 14% of a typical barrier) in 24, and that much higher in 11. Only 10 of the lower ones were converged saddles that lead to the products, and those were at most 0.5 eV lower.", "As a test of the program alone, VASP made r²SCAN+rVV10 single points on the same structures for 1099 steps of smaller fragments without spin. Its barriers differed from our DFT code's by a mean 0.004 eV (0.6% of their mean size), and by at most 0.03."], "outcome": "The top is a saddle that was converged on DFT's forces, with a negative curvature along its mode. DFT relaxations from its two sides gave the structures before and after it. Those could stop at 0.05 eV/Å, so either may be a shelf and no true minimum. The saddle's mode hardly changes the reacting O–Si distance, so it's mainly another motion, such as a turn, a slide or an approach to the slab.", "top_above_the_reactants_eV": {"rev-vdW-DF2": 0.16, "r²SCAN+rVV10": 0.18, "optB88-vdW": 0.12, "RPBE": 0.21, "range": "0.09 eV, 54% of their mean size (0.06 eV without RPBE)"}, "reaction_energy_eV": {"rev-vdW-DF2": -0.18, "r²SCAN+rVV10": -0.21, "optB88-vdW": -0.24, "RPBE": -0.29, "range": "0.11 eV, 48% of their mean size (0.06 eV without RPBE)", "signs": "agree"}, "rates": {"about": "By transition-state theory, at kT/h over the highest in free energy of the top and the two sides, with no tunnelling, diffusion or count of equivalent paths. Where two fragments meet, a constant is per site, and is to be multiplied by both coverages. The adsorbate's atoms vibrate harmonically on a rigid slab, with imaginary modes and those under 50 cm⁻¹ raised to that, which understates the entropy of what is loosely bound.", "°C": [200, 300, 400], "forward": {"rev-vdW-DF2_zero_point_change_to_the_top_eV": 0.0, "rev-vdW-DF2_prefactor_over_the_top_at_300_°C_per_s": "2.2e+12", "log10_rate_constant_per_s": {"rev-vdW-DF2": [10.7, 11.0, 11.2], "r²SCAN+rVV10": [10.5, 10.8, 11.1], "optB88-vdW": [11.1, 11.3, 11.5], "RPBE": [10.2, 10.6, 10.8], "range": [0.9, 0.7, 0.7], "range_without_RPBE": [0.6, 0.5, 0.4]}}, "backward": {"rev-vdW-DF2_zero_point_change_to_the_top_eV": -0.01, "rev-vdW-DF2_prefactor_over_the_top_at_300_°C_per_s": "1.6e+12", "log10_rate_constant_per_s": {"rev-vdW-DF2": [8.7, 9.3, 9.7], "r²SCAN+rVV10": [8.2, 8.9, 9.4], "optB88-vdW": [8.5, 9.1, 9.6], "RPBE": [7.0, 8.0, 8.6], "range": [1.7, 1.3, 1.1], "range_without_RPBE": [0.5, 0.4, 0.3]}}}, "in_rev-vdW-DF2": {"apart": {"SiI2OH*": "Si to 1 Mo and 2 Si; I to 1 Si (×2)", "SiI2*": "Si to 1 Mo and 1 Si", "OH*": "O to 1 Si"}, "along_the_path": {"before": {"eV_against_the_top_on_the_structures_mesh": -0.03, "parting_O1–Si3_Å": 1.84, "bonded": "O to 1 Si; Si to 1 Mo and 1 Si; I to 1 Si"}, "top": {"eV_against_the_top_on_the_structures_mesh": 0.0, "parting_O1–Si3_Å": 1.84, "bonded": "O to 1 Si; Si to 1 Mo and 1 Si"}, "after": {"eV_against_the_top_on_the_structures_mesh": -0.4, "parting_O1–Si3_Å": 3.0, "bonded": "O to 1 Si; Si to 1 Mo and 1 Si"}}, "at_the_top": {"bonds_to_the_slab_Å": {"O1–Si(s)": [1.82], "Si3–Mo(s)": [2.5], "Si3–Si(s)": [2.7]}, "own_bonds_Å": {"O1–H2": 0.98, "O1–Si3": 1.84, "Si3–I4": 2.54, "Si3–I5": 2.52}, "bader_charge_e": -0.58, "bader_charges_e": {"O1": -1.49, "H2": 0.6, "Si3": 1.19, "I4": -0.43, "I5": -0.45}, "work_function_eV": {"clean": 4.58, "with_it": 4.43}, "d_band_centre_of_the_bonded_atoms_when_clean_eV": -0.28, "largest_move_of_a_slab_atom_Å": 0.3, "wavenumbers_cm-1": "39i 30 36 60 66 79 109 186 197 319 346 374 529 896 3555", "structure_Å": "O1 0.00 0.00 1.73; H2 -0.41 -0.37 2.54; Si3 1.13 1.43 1.47; I4 3.03 0.65 2.97; I5 -0.06 3.10 2.93; Si(s) -0.18 -0.40 -0.03; Mo(s) 1.24 1.46 -1.04"}}, "doubts": ["Some of these results are doubtful; see the notes after them."], "notes_on_the_results": {"doubts": ["SiI2* has a pose 0.12 eV lower in rev-vdW-DF2 that counts as broken, though its Si–I distance is only 3.30 Å, so its energy depends on where a bond is taken to end."]}, "run_times": ["a search for a fragment's poses with the learned potential PET-MAD (89 atoms): 245 s on 16 vCPUs (AMD EPYC).", "a search for a step's saddles with the learned potential PET-MAD (89 atoms): 772 s on 16 vCPUs (AMD EPYC).", "rev-vdW-DF2 search for a saddle and its ends in our DFT code, with the learned potential PET-MAD choosing the steps (89 atoms): 554 s on 16 vCPUs (AMD EPYC).", "rev-vdW-DF2 relaxation of a slab in our DFT code (84 atoms): 23 s on 16 vCPUs (AMD EPYC).", "rev-vdW-DF2 single point on a slab in our DFT code, with a search for lower electronic states, 3 runs (84 to 89 atoms): 16 to 188 s each on 16 vCPUs (AMD EPYC).", "r²SCAN+rVV10 single point on a slab in our DFT code, with a search for lower electronic states, 2 runs (84 to 89 atoms): 90 to 92 s each on 16 vCPUs (AMD EPYC).", "optB88-vdW single point on a slab in our DFT code, with a search for lower electronic states, 2 runs (84 to 89 atoms): 29 to 36 s each on 16 vCPUs (AMD EPYC).", "RPBE single point on a slab in our DFT code, with a search for lower electronic states, 2 runs (84 to 89 atoms): 29 to 41 s each on 16 vCPUs (AMD EPYC).", "searches for saddles and their ends with a learned potential, and not DFT (89 atoms): 25 s on one shared H100.", "rev-vdW-DF2 force constants of an adsorbate by finite differences in our DFT code (89 atoms): 304 s on 16 vCPUs (AMD EPYC)."]}